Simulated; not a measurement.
{"formula": "CsIn2NpBr6", "space_group": "R3", "property": "Bader charges", "method": {"name": "r²SCAN+U (U = 1 eV on Np), with Bader's analysis of the density", "program": "our DFT code", "known_error": "In our tests on over 100 crystals, our DFT code's and VASP's mean charges of an element differed by 0.01 e in the median, and by about 0.3 e at most, in perchlorates, where our DFT code's match a calculation with all the electrons."}, "notes": ["A Bader charge is not an oxidation state: in a salt it's usually smaller, and in an alloy it also counts how the atoms share the space.", "Our own script averages the atoms' charges, and gives any maximum of the density on a bond between two like atoms of a non-metal or metalloid to those atoms.", "The values leave out spin–orbit coupling.", "The remaining notes are on the crystal's structure and ground state.", "The ground state's moments on neptunium are the spins alone, without the orbital moments that spin–orbit coupling brings. The real moments on neptunium, and their order, may be quite different, or they may vanish.", "r²SCAN+U can choose the wrong magnetic order, or give one to a crystal that really has none."], "caution": "The crystal's structure or ground state is in some doubt; see the notes after the results.", "values": {"mean_charges_e": {"Cs": 0.87, "In": 0.75, "Np": 1.99, "Br": -0.73}, "mean_basin_volumes_Å3": {"Cs": 40.4, "In": 33.6, "Np": 22.8, "Br": 43.4}}, "structure": {"cell": {"a": 8.317, "c": 21.296}, "sites": [["Cs", "3a", 0, 0, 0], ["In", "3a", 0, 0, 0.207], ["In", "3a", 0, 0, 0.7219], ["Np", "3a", 0, 0, 0.5216], ["Br", "9b", 0.0585, 0.357, 0.1159], ["Br", "9b", 0.0939, 0.7153, 0.2797]], "relaxed_in": "r²SCAN+U (U = 1 eV on Np)", "starting_structure": "a calculated one from the Alexandria database"}, "ground_state": {"method": "r²SCAN+U", "program": "our DFT code", "energy_above_hull_meV_per_atom": 50, "magnetic_order": "ferromagnetic", "kind_of_order_is_decided_in_this_method": false}, "notes_on_the_results": {"notes": ["The basins leave out 8% of the cell, where the density is under 0.001 electrons per bohr³.", "The remaining notes are on the crystal's structure and ground state.", "The magnetic order is undecided, since the lowest states are too close to rank with confidence. The spins lie 8.3 Å or more apart and hardly couple, so they would be paramagnetic at all but the lowest temperatures.", "The gap depends on the order: in r²SCAN+U and on the same k-points, another state, with opposed spins and no net moment, has a gap that is 0.08 eV wider."]}, "run_times": {"this_property": ["Our DFT code, r²SCAN+U single point with Bader charges (10 atoms, 128 k-points, spin-polarised): 46 s on 16 vCPUs (Intel Xeon)."]}}